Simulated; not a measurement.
{"formula": "WCrRhIr", "space_group": "Pmmm", "property": "Mössbauer parameters", "of": {"nucleus": "193Ir"}, "method": {"name": "r²SCAN", "program": "dft", "known_error": "These runs use the DFT code's usual PAW data, as the ground state did."}, "notes": ["The hyperfine field rests on the calculated magnetic order, leaves out its orbital and dipolar parts, which can be as large, and isn't given as a value. It has hardly been tested at this nucleus, and may be several times off.", "Spin–orbit coupling is left out, which can move the gradients at and beside W and Ir. In our tests it moved some heavy elements' by next to nothing, and Bi's in Bi₂Se₃ by over half.", "The gradients are those of the magnetic state, whose order, uneven filling of the orbitals or slight distortion can give a site a gradient or an asymmetry that the structure's symmetry forbids.", "The remaining notes are on the crystal's structure and ground state.", "r²SCAN puts the magnetic metals Cr, Fe and Co too low in energy beside many of their compounds, so one that has been made can seem unstable, most of all where that element is among its competing phases.", "r²SCAN can give a metal moments that are too large, or that the real one lacks, and can choose the wrong order."], "values": {"sites": {"Ir": {"isomer_shift_mm_per_s": 1.26, "quadrupole_splitting_mm_per_s": -0.55, "Vzz_1e21_V_per_m2": -3.51, "asymmetry": 0.3, "Vzz_axis": "along b", "contact_hyperfine_field_T": null}}}, "structure": {"cell": {"a": 3.781, "b": 3.83, "c": 3.863}, "sites": [["W", "1a", 0, 0, 0], ["Cr", "1g", 0, 0.5, 0.5], ["Rh", "1d", 0.5, 0, 0.5], ["Ir", "1f", 0.5, 0.5, 0]], "relaxed_in": "r²SCAN", "starting_structure": "a calculated one from the Alexandria database"}, "ground_state": {"method": "r²SCAN", "program": "dft", "energy_above_hull_meV_per_atom": 65, "magnetic_order": "antiferromagnetic"}, "notes_on_the_results": {"notes": ["The parameters are for atoms at rest. Velocities are for the γ ray of 73 keV. The splitting has the sign of eQVzz, for the ground level's tabulated quadrupole moment Q of +751 mb (Stone, IAEA, INDC(NDS)-0833, 2021).", "At Ir the calculation gives a contact hyperfine field of zero.", "By Löwdin's projections in the DFT code, Ir's d orbitals hold 7.89 electrons, and dxy + dx²−y² − (dxz + dyz)/2 − dz² is +0.03, with z along the axis of Vzz. These counts move charge from anions to cations, so they compare only between sites with like neighbours, and to about 0.03 electron. A positive imbalance makes Vzz more positive, but uneven p orbitals, which aren't counted, often outweigh it.", "The isomer shift is against Ir metal, from the density at the nucleus by a straight line that is fitted to the measured shifts of 7 sites. So few sites make the known error itself unsure, and five of them are complex ions, which we calculated in salts of our own choice."]}, "run_times": {"this_property": ["r²SCAN single point with electric field gradients (8 atoms, 15×15×15 k-mesh, spin-polarised): 2.0 min on 16 vCPUs (Intel Xeon).", "r²SCAN single point with electric field gradients on a coarser k-mesh as a check (8 atoms, 12×12×12 k-mesh, spin-polarised): 38 s on 16 vCPUs (Intel Xeon).", "r²SCAN single point (8 atoms, 9×9×9 k-mesh, spin-polarised): 24 s on 16 vCPUs (Intel Xeon).", "Together these used 49 vCPU-minutes."]}}